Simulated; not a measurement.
{"formula": "MnPd2Au2", "space_group": "C2/m", "property": "Bader charges", "method": {"name": "r²SCAN, with Bader's analysis of the density", "program": "our DFT code", "known_error": "In our tests on over 100 crystals, our DFT code's and VASP's mean charges of an element differed by 0.01 e in the median, and by about 0.3 e at most, in perchlorates, where our DFT code's match a calculation with all the electrons."}, "notes": ["Sites are numbered by element in the order of the structure's list, and are given only where an element's atoms differ by 0.05 e or more.", "A Bader charge is not an oxidation state: in a salt it's usually smaller, and in an alloy it also counts how the atoms share the space.", "Our own script averages the atoms' charges, and gives any maximum of the density on a bond between two like atoms of a non-metal or metalloid to those atoms.", "Electrons between the atoms, as in an electride, count as an atom's unless the density has a maximum there.", "The values leave out spin–orbit coupling.", "The remaining notes are on the crystal's structure and ground state.", "r²SCAN can give a metal moments that are too large, or that the real one lacks, and can choose the wrong order."], "structure": {"cell": {"a": 8.941, "b": 3.967, "c": 8.992, "beta": 90.35}, "sites": [["Mn", "4i", 0.2456, 0, 0.2449], ["Pd", "4i", 0.3498, 0, 0.9482], ["Pd", "4i", 0.4503, 0, 0.6527], ["Au", "4i", 0.0532, 0, 0.8506], ["Au", "4i", 0.1508, 0, 0.5503]], "relaxed_in": "r²SCAN", "starting_structure": "a calculated one from the Alexandria database"}, "values": {"mean_charges_e": {"Mn": 1.04, "Pd": -0.18, "Au": -0.34}, "charges_of_unlike_sites_e": {"Au1": -0.38, "Au2": -0.31}, "mean_basin_volumes_Å3": {"Mn": 11.0, "Pd": 16.1, "Au": 18.3}}, "ground_state": {"method": "r²SCAN", "program": "our DFT code", "energy_above_hull_meV_per_atom": 30, "magnetic_order": "antiferromagnetic"}, "run_times": {"this_property": ["Our DFT code, r²SCAN single point with Bader charges (20 atoms, 320 k-points, spin-polarised): 99 s on 16 vCPUs (AMD EPYC)."]}}